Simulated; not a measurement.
{"formula": "Ba6Ag3O", "space_group": "Cmc2_1", "property": "Bader charges", "method": {"name": "r²SCAN, with Bader's analysis of the density", "program": "our DFT code", "known_error": "In our tests on over 100 crystals, our DFT code's and VASP's mean charges of an element differed by 0.01 e in the median, and by about 0.3 e at most, in perchlorates, where our DFT code's match a calculation with all the electrons."}, "notes": ["Sites are numbered by element in the order of the structure's list, and are given only where an element's atoms differ by 0.05 e or more.", "A Bader charge is not an oxidation state: in a salt it's usually smaller, and in an alloy it also counts how the atoms share the space.", "Our own script averages the atoms' charges, and gives any maximum of the density on a bond between two like atoms of a non-metal or metalloid to those atoms.", "Electrons between the atoms, as in an electride, count as an atom's unless the density has a maximum there."], "structure": {"cell": {"a": 12.992, "b": 16.459, "c": 7.857}, "sites": [["Ba", "4a", 0, 0.0549, 0], ["Ba", "4a", 0, 0.2193, 0.4032], ["Ba", "8b", 0.1528, 0.2662, 0.9429], ["Ba", "8b", 0.1661, 0.4776, 0.4211], ["Ag", "4a", 0, 0.3926, 0.7008], ["Ag", "8b", 0.1674, 0.1037, 0.6436], ["O", "4a", 0, 0.2024, 0.0831]], "relaxed_in": "r²SCAN", "starting_structure": "a calculated one from the Alexandria database"}, "values": {"mean_charges_e": {"Ba": 1.07, "Ag": -1.64, "O": -1.49}, "charges_of_unlike_sites_e": {"Ba1": 1.17, "Ba2": 1.15, "Ba3": 1.14, "Ba4": 0.9, "Ag1": -1.72, "Ag2": -1.59}, "mean_basin_volumes_Å3": {"Ba": 38.7, "Ag": 56.0, "O": 19.8}}, "ground_state": {"method": "r²SCAN", "program": "our DFT code", "energy_above_hull_meV_per_atom": 43, "magnetic_order": "none"}, "run_times": {"this_property": ["Our DFT code, r²SCAN single point with Bader charges (20 atoms, 120 k-points): 45 s on 16 vCPUs (AMD EPYC)."]}}